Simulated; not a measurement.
{"formula": "Yb2CoRuO6", "space_group": "P-1", "property": "magnetic ground state among collinear orders", "method": {"name": "r²SCAN+U (U = 2.3 eV on Co)", "program": "dft", "known_error": "On oxides and halides with a U in our tests, it told rightly whether a magnet has a net moment or is an antiferromagnet in 158 of 184, missed measured ordered moments by 0.3 μB on average, and gave an order to 10 of 11 that really have none."}, "notes": ["The moments are spins alone, and a site's is that within a sphere whose radius is about 0.4 of its atom's shortest bond. That holds only a third to three quarters of a 4d or 5d ion's spin.", "A label such as O1 counts that element's sites, in the structure's order.", "The values with spin–orbit coupling rest on a further run, with no atom moved and the spins started along c. All the others leave it out.", "The crystal's structure is within 0.1 Å of space group C2/m.", "r²SCAN binds trivalent Yb too weakly, by about 0.6 eV for each Yb atom beyond its usual error, and divalent YbCl₂ by 0.4, in our tests against measurement. It also puts Yb's filled 4f levels too high, which narrows the gap of a compound of divalent Yb or closes it.", "The magnetic orders were compared without spin–orbit coupling, which is strong on Ru, and can change which is lowest."], "caution": "Some of these results are doubtful; see the notes after them.", "structure": {"cell": {"a": 5.501, "b": 5.405, "c": 5.476, "alpha": 119.95, "beta": 91.44, "gamma": 119.14}, "sites": [["Yb", "2i", 0.2809, 0.5267, 0.7771], ["Co", "1a", 0, 0, 0], ["Ru", "1f", 0.5, 0, 0.5], ["O", "2i", 0.1441, 0.8813, 0.6152], ["O", "2i", 0.3233, 0.5069, 0.1806], ["O", "2i", 0.3282, 0.0091, 0.1877]], "relaxed_in": "r²SCAN+U (U = 2.3 eV on Co)", "starting_structure": "a calculated one from the Alexandria database"}, "values": {"magnetic_order": "ferrimagnetic", "kind_of_order_is_decided_in_this_method": true, "net_moment_μB_per_formula_unit": 1.0, "magnetisation_T": 0.1, "site_moments_μB": {"Yb": 0.68, "Co": -2.51, "Ru": 1.36, "O1": 0.1, "O2": 0.07, "O3": 0.06}, "spin_polarisation_at_fermi_level_percent": -100, "whole_band_gap_of_the_insulating_spin_eV": 2.63, "with_spin_orbit": {"sizes_of_spin_moments_μB": {"Yb": 0.6, "Co": 2.51, "Ru": 1.33}, "net_spin_moment_μB_per_formula_unit": 0.79}, "without_it_on_the_same_k_points": {"sizes_of_spin_moments_μB": {"Yb": 0.68, "Co": 2.51, "Ru": 1.36}, "net_spin_moment_μB_per_formula_unit": 1.0}, "list_of_orders": [{"order": "the ground state's order (spins opposed in all of the Co–Ru pairs at 3.83 Å, all at 3.94 Å and none of the Ru–Yb pairs at 3.21 Å)", "energy_meV_per_magnetic_atom": -9.4}, {"order": "spins opposed in half of the Co–Ru pairs at 3.83 Å, all at 3.94 Å and none of the Ru–Yb pairs at 3.21 Å", "energy_meV_per_magnetic_atom": -8.3}, {"order": "spins opposed in half of the Co–Ru pairs at 3.83 Å, all at 3.94 Å and all of the Ru–Yb pairs at 3.21 Å", "energy_meV_per_magnetic_atom": -4.2}, {"order": "parallel spins", "energy_meV_per_magnetic_atom": 0}, {"order": "Ru opposed to Yb and Co (spins opposed in all of the Co–Ru pairs at 3.83 Å, all at 3.94 Å and all of the Ru–Yb pairs at 3.21 Å)", "energy_meV_per_magnetic_atom": 6.7}, {"order": "Co and Ru opposed to Yb (spins opposed in none of the Co–Ru pairs at 3.83 Å, none at 3.94 Å and all of the Ru–Yb pairs at 3.21 Å)", "energy_meV_per_magnetic_atom": 16.6}]}, "ground_state": {"method": "r²SCAN+U", "program": "dft", "energy_above_hull_meV_per_atom": 77}, "notes_on_the_results": {"notes": ["By their coarse meshes of k-points, the list's energies can be several meV off.", "The polarisation is averaged over about 0.1 eV, and is negative since it favours the minority spin.", "Another structure of this formula, one built by analogy with a form of La₂CoRuO₆, in space group P2_1/c, lies 71 meV per atom below the crystal.", "Co and Ru spins are opposed in all of the Co–Ru pairs at 3.83 Å and in all at 3.93 Å. The pairs of Co and Ru spins that O bridges at over 140° are Co–O–Ru at 3.83 Å (147 to 148°) and 3.93 Å (143°), all opposed.", "This is the lowest state found from 17 collinear starts. The list's distances and energies, per Yb or Co or Ru atom, are from rougher runs with fewer k-points, on the structure relaxed from parallel spins. With the two compared states relaxed and with the full k-points, this state lies 11.8 meV per Yb or Co or Ru atom below parallel spins. The list leaves out further states, from −2.1 up.", "The electrons with a U may settle in several states, and this is the lowest that a search found in this cell. A run that starts from free atoms' orbitals, with high parallel spins, ends instead in another metallic state with moments of 1.3 μB. That lies 51 meV per atom above the lowest state that a search of the orbitals finds, with both on a starting guess that a learned potential had relaxed and DFT hadn't.", "It is a half-metal, with its gap in the majority spin.", "The crystal comes out as a metal with its U, which suits insulators: a U favours moments, and an order of charges or orbitals that would open a gap can be missed."]}}